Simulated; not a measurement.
{"film": "amorphous In–Ga–Zn oxide (In:Ga:Zn = 1:4:1)", "defect": "one added H", "method": "Plane-wave PAW DFT in VASP 6.6.1, with the potentials In_d, Ga_d_GW, Zn, O and H, at 450 eV, in a periodic amorphous cell of about 72 metal atoms, made self-consistent at the one k-point (¼, ¼, ¼). Each run begins with a rough one in PBEsol, which in a charged cell gives a BRMIX warning, as it starts from neutral atoms. Every run is a single point at a structure that r²SCAN relaxed in our DFT code, in a cell that a learned potential had quenched. A defect's structure is a minimum from a search about one site. It needn't be the lowest there, nor its charge the stable one. The cell has one defect for about 100 O, and a uniform background cancels any charge. Its O are matched to the perfect film's by the least movement, which also names any vacant site, and a distance from the defect is from the nearest of that site and its H. r²SCAN and LAK are meta-GGAs, and HSE06 is a screened hybrid. A quadrupole coupling, as NMR sees it, is C_Q = eQV_zz/h, where V_zz is the largest principal value in size of the electric field gradient at the nucleus, with the atoms at rest and no spin. η is that tensor's asymmetry, from 0 to 1, and near 1 the sign of C_Q means little. Q is 2.85783 for ²H, −25.58 for ¹⁷O, 772 for ¹¹⁵In, 107 for ⁷¹Ga and 122 for ⁶⁷Zn, in mb (Pyykkö, Mol. Phys. 116, 1328, 2018), the last good to 8%. The cores are frozen, so their polarisation is left out. The atoms described are any H, any hydroxyl's O, the nearest metal to any H on metal and, where electrons are trapped, the nearby metal or pair of metals whose spheres gain most s electrons in r²SCAN. Beside an H, those must also match the metals that hold the electrons in our DFT code. If that leaves no O or no metal, the most changed one is added, which is that within 4 Å whose 1s level the defect moves most, up or down. In, Ga and Zn count as bonded to O within 2.65, 2.35 and 2.5 Å, and to H within 2.45, 2.2 and 2.25, and H to O within 1.3.", "film's_making": "The film is modelled by 8 cubic, periodic and stoichiometric cells of 174 atoms, with no surface and no hydrogen of their own. A learned potential cooled each from a melt, at 10 K/ps from 1,900 to 700 K, at no pressure. r²SCAN relaxed the cells to zero pressure, though a cube keeps a shear stress of about 1 GPa, and aged them: it put a vacancy (neutral, and +2) or a proton at each O, or a hydride beside each metal atom, relaxed, undid that and relaxed again, and kept any form that was over 0.04 eV lower with no O–O or metal–metal bond. A wider search can still find lower ones. A sputtered or ALD film isn't made so, and its structure may differ.", "known_errors": "Against PySCF's r²SCAN with all electrons in 11 small molecules, the gradients at In, Ga and Zn were on average 10 to 12% too small with the usual potentials, and 2 to 4% with semicore ones, which free the next s and p shells. With either they were about 4% too small at O, and 3% too large at H. In four cells of amorphous InGaZnO₄, semicore potentials raised In's by 10%, Ga's by 9% and Zn's by 4%. No value here is corrected for that. In five defects' cells with the usual potentials, a cutoff of 600 eV or four k-points moved an element's in r²SCAN by under 1% on average. No larger cell was tried, and no second code has repeated a film.", "lab_check": "Against seven measured couplings of Zn, Ga and O in crystalline oxides and hydroxides, r²SCAN's median miss was 20%, which misses our bar of 15%, LAK's 20% and HSE06's 18%. r²SCAN's were 20 to 26% too small at three Ga, 43% at the one Zn, and up to 17% too large at three O. With semicore potentials, which we tried afterwards, its median miss was 18%. We found none at In or H, or in a film.", "series": "Quadrupole couplings: added H atoms in amorphous In–Ga–Zn oxide (In:Ga:Zn = 1:4:1)", "cell": {"name": "cell 7, site 170", "atoms_with_no_defect": "In12 Ga48 Zn12 O102", "side_Å": 12.89, "film's_density_g/cm³": 5.53}, "charge": "+1", "hydrogen_is": "a hydroxyl", "atoms_within_4_Å_of_the_defect_or_described_below,_by_their_numbers_in_this_cell,_xyz_in_Å": "H 174: 0.00 0.00 0.00; O 158: 0.06 -0.92 0.29; Ga 45: -0.85 -1.02 1.93; O 169: -0.43 2.19 0.95; O 170: -1.50 -0.14 -1.99; O 125: 2.18 1.51 0.28; In 7: 1.20 -2.33 -1.05; Ga 27: -0.02 0.22 -3.03; Zn 67: -1.94 -1.99 -1.47; O 160: -2.66 -0.65 1.68; Ga 39: 3.10 0.02 0.89; O 115: 1.36 -1.01 -2.76; O 111: 2.92 -1.64 -0.01; O 72: -0.36 0.01 3.34; Ga 46: 2.23 2.05 -1.52; O 87: 0.87 1.83 -2.77; Ga 58: 1.27 2.96 1.30; O 116: -3.05 1.71 -0.09; Ga 22: -2.94 0.99 -1.75; Zn 60: -1.74 3.17 -0.05; In 9: -0.99 1.93 2.91; O 134: -0.28 -2.76 2.44; O 103: -0.50 -3.16 -1.97; O 98: 2.65 -0.31 2.65; O 108: -2.67 -2.96 0.02", "about_this_form": ["The film doesn't go back once this defect is undone, so its changes include a lasting rearrangement."], "nuclei": [{"nucleus": "²H of atom 174", "is": "a hydroxyl's H", "neighbours_(and_how_many_O_each_metal_has)": "nearest O at 0.971 and 2.42 Å; its O has Ga at 1.87 Å (4 O), In at 2.25 Å (6 O)", "C_Q_MHz": {"r²SCAN": 0.283, "LAK": 0.284, "HSE06": 0.285}, "η": {"r²SCAN": 0.11, "LAK": 0.11, "HSE06": 0.11}}, {"nucleus": "¹⁷O of atom 158", "is": "a hydroxyl's O", "neighbours_(and_how_many_O_each_metal_has)": "Ga at 1.87 Å (4 O), In at 2.25 Å (6 O); H at 0.971 Å", "from_the_defect_Å": 0.97, "in_the_perfect_film": "Ga at 1.80 Å (4 O), In at 2.07 Å (6 O), Zn at 2.09 Å (5 O)", "moved_from_there_Å": 0.67, "in_the_perfect_film_in_r²SCAN": {"C_Q_MHz": -5.66, "η": 0.69}, "C_Q_MHz": {"r²SCAN": 7.74, "LAK": 7.56, "HSE06": 7.89}, "η": {"r²SCAN": 0.65, "LAK": 0.74, "HSE06": 0.62}}, {"nucleus": "⁶⁷Zn of atom 67", "is": "the most changed metal within 4 Å", "neighbours": "O at 1.92, 1.92, 1.97 and 1.99 Å; nearest metal Ga at 3.10 Å", "from_the_defect_Å": 3.15, "in_the_perfect_film": "O at 1.95, 2.02, 2.04, 2.09 and 2.10 Å; nearest metal In at 3.00 Å", "moved_from_there_Å": 0.21, "in_the_perfect_film_in_r²SCAN": {"C_Q_MHz": 14.9, "η": 0.54}, "C_Q_MHz": {"r²SCAN": 12.3, "LAK": 12.4, "HSE06": 13.0}, "η": {"r²SCAN": 0.97, "LAK": 0.97, "HSE06": 0.97}}], "other_atoms_within_4_Å": {"columns": "the atom (and its neighbours), its distance from the defect in Å, C_Q in MHz in the perfect film in r²SCAN, the same here in r²SCAN, LAK and HSE06, and η here in r²SCAN", "rows": ["Ga 45 (4 O) 2.34 -29.8 18.0 18.1 18.7 0.47", "O 169 (InGaZn) 2.42 4.29 3.42 3.13 3.59 0.29", "O 170 (Ga2Zn) 2.50 6.28 5.96 5.55 6.14 0.62", "O 125 (Ga3) 2.67 5.92 5.69 5.31 5.93 0.30", "In 7 (6 O) 2.82 108 281 279 294 0.63", "Ga 27 (4 O) 3.04 14.5 13.1 13.1 13.6 0.15", "O 160 (Ga2Zn) 3.21 5.77 5.96 5.55 6.15 0.56", "Ga 39 (4 O) 3.22 7.4 8.9 8.9 9.2 0.47", "O 115 (InGa2, was In2Ga2) 3.24 4.57 4.70 4.47 4.86 0.82", "O 111 (InGa2) 3.35 5.38 5.27 4.92 5.47 0.38", "O 72 (InGaZn) 3.36 4.98 4.32 4.05 4.51 0.70", "Ga 46 (5 O) 3.39 -9.9 -8.5 -8.7 -8.9 0.51", "O 87 (InGa2) 3.44 5.35 5.28 4.93 5.49 0.44", "Ga 58 (6 O) 3.47 -19.0 -17.7 -17.9 -18.3 0.92", "O 116 (Ga2Zn) 3.50 6.29 6.27 5.84 6.46 0.54", "Ga 22 (4 O) 3.57 16.1 16.8 16.8 17.3 0.65", "Zn 60 (4 O) 3.61 -16.5 -14.7 -14.9 -15.1 0.99", "In 9 (5 O) 3.63 83 -101 -101 -106 0.60", "O 134 (Ga3) 3.69 6.10 6.44 6.04 6.63 0.32", "O 103 (In2Zn, was In2GaZn) 3.75 3.19 -2.27 -2.14 2.41 0.96", "O 98 (InGaZn) 3.76 5.12 5.26 4.83 5.51 0.62", "O 108 (GaZn2) 3.99 3.55 4.24 3.93 4.43 0.71"]}, "run_times": ["r²SCAN ground state, with core levels and field gradients, in VASP, 2 runs (174 to 175 atoms): 881 to 949 s each on 16 vCPUs (AMD EPYC).", "LAK ground state, with core levels and field gradients, in VASP (175 atoms): 1,152 s on 16 vCPUs (AMD EPYC).", "HSE06 ground state, with core levels and field gradients, in VASP (175 atoms): 3,928 s on 16 vCPUs (AMD EPYC)."]}